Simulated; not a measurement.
{"formula": "Zr2Fe3Al", "space_group": "P6_3/mmc", "property": "electric field gradients and quadrupole couplings", "method": {"name": "r²SCAN", "program": "dft", "known_error": "In our tests on 74 crystals, none a known magnet or with a U, 83 quadrupole couplings lay typically 10% from the measured ones, but small ones can be far off, and in four salts with nearly degenerate d orbitals Fe's Mössbauer splittings were mostly 1.6 to 3 times too large."}, "notes": ["The gradients are for atoms at rest. Vzz is the tensor's principal value of largest size. A coupling is the size of eQVzz/h, for the isotope's tabulated quadrupole moment Q (Stone, IAEA, INDC(NDS)-0833, 2021).", "The remaining notes are on the crystal's structure and ground state.", "r²SCAN can give a metal moments that are too large, or that the real one lacks, and can choose the wrong order."], "caution": "Some of these results are doubtful; see the notes after them.", "values": {"sites": {"Zr": {"Vzz_1e21_V_per_m2": -0.94, "asymmetry": 0.0, "isotope": "91Zr", "quadrupole_coupling_size_MHz": 4.02, "highest_NQR_line_MHz": 1.2}, "Fe": {"Vzz_1e21_V_per_m2": -4.74, "asymmetry": 0.03}, "Al": {"Vzz_1e21_V_per_m2": -1.36, "asymmetry": 0.0, "Vzz_axis": "along c", "isotope": "27Al", "quadrupole_coupling_size_MHz": 4.81, "highest_NQR_line_MHz": 1.44}}}, "structure": {"cell": {"a": 5.054, "c": 8.291}, "sites": [["Zr", "4f", "1/3", "2/3", 0.0638], ["Fe", "6h", 0.8288, 0.6576, 0.25], ["Al", "2a", 0, 0, 0]], "relaxed_in": "r²SCAN", "starting_structure": "a calculated one from the Materials Project"}, "ground_state": {"method": "r²SCAN", "program": "dft", "energy_above_hull_meV_per_atom": 0, "magnetic_order": "antiferromagnetic"}, "notes_on_the_results": {"notes": ["By Löwdin's projections, Al's p orbital along the axis of Vzz holds 0.99 electrons, and the two across it 0.91 each on average. These counts move charge from anions to cations, so they compare only between sites with like neighbours, and to about 0.03 electron. In our tests an imbalance of under 0.2 electron followed the gradient poorly.", "At Zr and Fe, a coarser mesh of k-points may change the gradient by up to a quarter, or by 0.04 × 10²¹ V/m² where it is small.", "The gradients are those of the magnetic state, whose order, uneven filling of the orbitals or slight distortion can give a site a gradient or an asymmetry that the structure's symmetry forbids. Where it makes a site's atoms differ, the largest is given. Vzz runs from −1.36 to −1.28 at Al and from −0.94 to −0.29 at Zr. An NQR line leaves out the hyperfine field of that order, which would split it.", "The remaining notes are on the crystal's structure and ground state.", "Learned potentials relaxed some other structures of this formula and put them higher, and DFT didn't calculate them, so one may still be lower.", "In its magnetic order, a distortion shifts atoms by up to 0.02 Å, which is averaged out in the structure that is given."]}, "run_times": {"this_property": ["r²SCAN single point with electric field gradients, 2 runs (24 atoms, spin-polarised): 54 s (300 k-points) and 1.8 min (676 k-points) on 16 vCPUs (AMD EPYC).", "r²SCAN single point (24 atoms, 300 k-points, spin-polarised): 64 s on 16 vCPUs (AMD EPYC).", "Together these used 61 vCPU-minutes."]}}